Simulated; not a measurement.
{"formula": "ZnCo2O4", "space_group": "Fd-3m", "property": "the paramagnet's gap, local moments and mass enhancement, from its d electrons' repulsion", "method": {"name": "DFT+DMFT, starting from the crystal as relaxed in r²SCAN+U (U = 2.3 eV on Co)", "program": "w2dynamics 1.1.5; Quantum ESPRESSO 7.5; TRIQS 4.0.2", "settings": {"double_counting": "following", "bands": "pbesol", "kelvin": 600, "anion_u": true}, "run_in": "PBEsol+DMFT at 600 K", "in_general": "Dynamical mean-field theory solves open d shells' density–density repulsion by quantum Monte Carlo, without magnetic order, spin–orbit coupling or correlations between atoms. It starts from DFT, with a fixed U lowering anions' p levels. U is from linear response (±0.5 eV), and J 70% of the atom's. Gaps are mostly within 1 eV of measurement (Fe₂O₃'s is nearly doubled), γ within about threefold. Some Mott insulators stay metallic. This calculation starts from PBEsol's bands. In our tests its gaps on r²SCAN's and PBEsol's bands differed by up to about 0.8 eV, either way. On r²SCAN's its γ was lower in 9 of 10 metals, typically by 15%, and so further below measurement in 8. On r²SCAN's bands over a third of the high-spin oxides of Mn, Fe and Co didn't settle, and so got no values. On PBEsol's, the fluoride MnF₂'s gap is 2 to 4 eV too narrow. Quantum ESPRESSO gives the bands and U. TRIQS gives the orbitals and lattice sums, and w2dynamics the Monte Carlo, which TRIQS repeats. Our own scripts run the loop, fit the self-energy, and derive gaps, masses and γ."}, "notes": ["DFT+DMFT of the paramagnet at 600 K, by w2dynamics and TRIQS on Quantum ESPRESSO's PBEsol bands without spin. The p levels are lowered by a fixed U, from linear response in other compounds: 8 eV on O. The d shells have U from linear response and J at 70% of the free atom's: 7.5 and 0.88 eV for Co."], "structure": {"origin_choice": 2, "cell": {"a": 8.068}, "sites": [["Zn", "8a", 0.125, 0.125, 0.125], ["Co", "16d", 0.5, 0.5, 0.5], ["O", "32e", 0.2638, 0.2638, 0.2638]], "relaxed_in": "r²SCAN+U (U = 2.3 eV on Co)", "starting_structure": "a calculated one from the Materials Project"}, "values": {"paramagnet's_state_by_DMFT_(insulator_semimetal_bad_metal_damped_metal_or_Fermi_liquid)": null, "paramagnet's_gap_by_DMFT_in_eV": null, "magnetic_ions'_share_of_the_states_at_the_poorer_edge_of_the_gap_by_DMFT_taken_as_0_if_there_is_no_gap_or_a_wide_band_sets_it_in_%": null, "mass_enhancement_by_DMFT": null, "electronic_heat_capacity_coefficient_γ_by_DMFT_per_formula_unit_in_mJ/(mol_K²)": null, "paramagnet's_largest_lasting_local_moment_along_one_axis_by_DMFT_in_μB": null, "largest_instantaneous_local_moment_along_one_axis_by_DMFT_in_μB": null}, "notes_on_the_results": {"notes": ["The paramagnet is an insulator, with a gap of 2.2 eV, where the bands have a gap of 0.8 eV. In their nearest 0.5 eV, the main bodies of states are 83% Co d on the filled side and 96% Co d on the empty one.", "The ground state has only 0.0 μB on Co, so its atoms were relaxed for a lower spin state than this one. Either may be wrong: the anions' U favours high spins, and on PBEsol's bands gives one to the low-spin LiCoO₂. So the numbers here are in doubt, and none counts as a result.", "Co's d shell holds 6.32 electrons with its share of the bonds (7.14 in the bands), and that number fluctuates by ±0.52. Electrons in each orbital, lowest level first: t₂g 1.68; t₂g 1.20 × 2; eg 1.12 × 2.", "Co's moment is 3.69 μB at any instant, as a root mean square along one axis, and 3.65 μB of that lasts rather than being screened. Its d states peak at about −2.1, +1.7 and +2.7 eV from the middle of the gap. Peaks that lie over 1 eV away are rough, and may merge. A broad band may give none, though it holds many states. The gap is found from a self-energy that is continued from imaginary frequencies, so gaps that differ by under about 0.4 eV may differ only by noise."]}, "run_times": {"this_calculation": ["Quantum ESPRESSO, DFPT@PBEsol linear-response Hubbard U with its ground state (14 atoms, 1 perturbed atom, coarse k- and q-meshes): 7.0 min on 16 vCPUs (Intel Xeon)."]}}